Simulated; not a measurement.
{"formula": "Na3Fe2Se4", "space_group": "Pnma", "property": "magnetic ground state among collinear orders", "method": {"name": "r²SCAN", "program": "dft", "known_error": "On insulators without a U in our tests, it told rightly whether a magnet has a net moment or is an antiferromagnet in 124 of 135, missed measured ordered moments by 0.4 μB on average, and gave an order to 9 of 22 that really have none. Its competing phases and elements may have used any of our builds. Put on one zero, their energies agreed within 0.13 meV per atom in nine of ten, but about one magnetic run in fifty ended in another state."}, "notes": ["The moments are spins alone, and a site's is that within a sphere whose radius is about 0.4 of its atom's shortest bond.", "A label such as Se3 counts that element's sites, in the structure's order."], "caution": "Some of these results are doubtful; see the notes after them.", "values": {"magnetic_order": "antiferromagnetic", "kind_of_order_is_decided_in_this_method": true, "net_moment_μB_per_formula_unit": 0.0, "site_moments_μB": {"Fe": [3.42, -3.42], "Se3": [0.15, -0.15]}, "list_of_orders": [{"order": "spins opposed in none of the Fe–Fe pairs at 2.61 Å, all at 3.06 Å and none at 6.04 Å", "energy_meV_per_magnetic_atom": -161}, {"order": "spins opposed in none of the Fe–Fe pairs at 2.61 Å, all at 3.06 Å and half at 6.04 Å", "energy_meV_per_magnetic_atom": -160}, {"order": "spins opposed in none of the Fe–Fe pairs at 2.61 Å, all at 3.06 Å and all at 6.04 Å", "energy_meV_per_magnetic_atom": -158}, {"order": "spins opposed in half of the Fe–Fe pairs at 2.61 Å, half at 3.06 Å and half at 6.04 Å", "energy_meV_per_magnetic_atom": -122}, {"order": "the ground state's order (spins opposed in all of the Fe–Fe pairs at 2.61 Å, none at 3.06 Å and none at 6.04 Å)", "energy_meV_per_magnetic_atom": -88}, {"order": "parallel spins", "energy_meV_per_magnetic_atom": 0}]}, "structure": {"cell": {"a": 6.939, "b": 10.908, "c": 11.189}, "sites": [["Na", "4c", 0.073, 0.25, 0.2402], ["Na", "8d", 0.037, 0.0851, 0.8547], ["Fe", "8d", 0.0437, 0.1188, 0.5298], ["Se", "4c", 0.3029, 0.25, 0.462], ["Se", "4c", 0.3685, 0.25, 0.8363], ["Se", "8d", 0.1731, 0.5572, 0.6319]], "relaxed_in": "r²SCAN", "starting_structure": "a measured one from the Crystallography Open Database"}, "ground_state": {"method": "r²SCAN", "program": "dft", "energy_above_hull_meV_per_atom": 0}, "notes_on_the_results": {"notes": ["By their coarse meshes of k-points, the list's energies can be several meV off.", "Spins are parallel out to 2.74 Å, and opposed in all of the Fe–Fe pairs at 2.86 Å. The spins form (010) layers 2.6 to 2.9 Å apart, two up and two down.", "This is the lowest state found from 34 collinear starts. The list's distances and energies, per Fe, are from rougher runs with fewer k-points, on the structure relaxed from parallel spins. With the two compared states relaxed and with the full k-points, this state lies 192 meV per Fe below parallel spins. The order that is lowest in the list was relaxed too, and ended clearly higher. The list leaves out further states, from −118 up.", "This order ends lower than in the list, after a relaxation that strains the crystal by up to 1.5% and shifts atoms by up to 0.15 Å.", "Without a U, the gap in r²SCAN of a compound with moments on an open d shell can be several times too narrow."]}}